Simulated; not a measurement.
{"material": "amorphous SiO₂/largely crystalline HfO₂ with an oxide layer of 75% Li and 25% Ga", "family": "dipole layers between amorphous silica and largely crystalline hafnia", "design": {"dopant": "Li", "codopant": "Ga", "share": 25}, "added_cations_1e14_per_cm2": {"Ga": 1.81, "Li": 5.44}, "method": "Learned potentials made this structure. NEP89 quenched the two films, and PET-MAD relaxed them, and then, with every mass set to 25 u, melted the middle of the stack at 5000 K, held it at 3200 K for 4.5 ps, cooled it to 1400 K in 9 ps and then to 100 K, and relaxed it. r²SCAN at 500 eV (PAW, Γ point, dipole correction) then relaxed it for up to 12 steps, towards 0.12 eV/Å. Atoms tagged 0 stayed where the potentials put them, and those tagged 2 moved as one body. The undoped stacks' and crystalline oxides' values were calculated beforehand in the DFT code, with the same PAW files. A threshold shift is the vacuum step of a blank, which is the same stack with a layer of HfO₂, less this stack's.", "check_against_measurements": "This method missed its check: for six elements, differences between mean shifts were 0.32 V off, where 0.25 was allowed and predicting no change gives 0.44. That supports a large change's direction, and not its size. The other quantities are unchecked. No measured shift was compared for Ga. No measured shift was compared for Li.", "limits": "There is no silicon channel, gate metal or fixed charge, and the layer was put at the interface by hand. The potentials have no explicit long-range electrostatics. PET-MAD's energies favour large dipoles more than r²SCAN's do, so it probably exaggerates differences between layers. The slab's free faces can set its gap. The melt's height is fixed by an assumed volume for each oxide, which the added thickness mostly repeats.", "note": "This is one small glass. Its step scatters from glass to glass by 0.6 to 1.2 V, depending on the layer, so only the mean of many is a prediction. A state's shares are as the DFT code divides it among the atoms, and another division would give other shares.", "zero_of_the_shifts": "The blank only adds HfO₂ to HfO₂, which should shift nothing, yet its vacuum step lies 0.26 ± 0.05 V from that of the stack with no layer, for an unknown cause. So the zero of these shifts is unsure by about that much, and those from the blank were mostly more negative than the measured ones.", "threshold_shift_of_all_cells_V": {"mean": -0.715, "standard_error": 0.075, "cells": 126, "mean_from_the_stack_with_no_layer": -0.449}, "r2SCAN": {"vacuum_step_hafnia_less_silica_eV": 0.118, "slab_gap_eV": 4.167, "highest_filled_state_shares": {"O": 0.95, "Si": 0.0, "Hf": 0.05, "Li": 0.0, "Ga": 0.0}, "lowest_empty_state_shares": {"O": 0.67, "Si": 0.3, "Hf": 0.0, "Li": 0.02, "Ga": 0.01}, "threshold_shift_V": -1.745, "largest_force_left_eV_per_angstrom": 0.098, "dopants": {"Ga": {"effective_coordination_number": 3.95, "oxygen_bond_angstrom": 1.874, "share_of_its_oxygens_on_Si": 0.5, "share_of_its_oxygens_on_Hf": 0.5}, "Li": {"effective_coordination_number": 3.34, "oxygen_bond_angstrom": 1.937, "share_of_its_oxygens_on_Si": 0.59, "share_of_its_oxygens_on_Hf": 0.5}}, "Si_O_Si_bridges": 42, "oxygens_on_one_Si": 12, "O_O_bonds": 0}, "structure_from_the_learned_potentials": {"cell_angstrom": [10.5, 10.5, 28.0], "elements": "O O O Si O Si Si Si O O O O O O Si O Si Si O O O O O O Si O Si O O Si Si Si O Si O O O Si Si O O O O O O O O Si O O O Si O Si O O O O O O Si O Si O Si O Si O Si O Si O O O O O O O Hf O O O O O O Hf Hf Hf O Hf O Hf O O Hf O O O O O O O O O O Hf O O Hf O O O O Hf O Hf Hf O O O O Hf O Hf O O Hf O O O Hf Hf O O Hf Hf Hf Hf O Hf Hf O O Hf O Li O Li O Ga Li Li O Li O Li Ga O", "tags": "10100011111111100111100011000101010111110011101110101110000000100111000011211211212212221111122212121121122211221111222221211221111121222221222111111111111111", "positions_angstrom": [[5.201, 7.628, 11.966], [4.009, 0.845, 6.033], [9.152, 0.593, 12.125], [4.506, 9.771, 6.148], [3.148, 3.468, 6.5], [2.521, 4.906, 7.097], [3.432, 5.098, 10.083], [9.066, 2.948, 9.605], [4.624, 0.913, 15.035], [10.016, 6.559, 11.548], [0.01, 2.812, 12.986], [8.39, 4.952, 13.723], [2.143, 5.786, 10.797], [9.949, 4.05, 15.459], [5.559, 0.146, 11.475], [4.399, 2.02, 8.393], [7.486, 9.611, 6.339], [4.171, 2.162, 9.977], [4.128, 10.375, 12.277], [3.035, 1.096, 10.429], [6.238, 6.231, 13.985], [7.993, 0.663, 6.198], [10.472, 0.589, 6.583], [8.596, 8.468, 5.925], [4.88, 6.946, 13.474], [7.412, 6.706, 11.005], [9.773, 7.464, 6.481], [3.448, 8.718, 5.437], [9.188, 4.302, 8.61], [2.849, 0.935, 12.087], [3.411, 1.947, 7.096], [8.711, 7.581, 11.46], [0.634, 7.739, 5.592], [10.405, 1.598, 11.976], [2.069, 1.305, 7.754], [1.65, 7.627, 12.773], [9.533, 6.879, 15.232], [6.897, 4.867, 14.575], [1.16, 6.973, 11.412], [8.103, 3.31, 10.802], [2.666, 6.396, 6.389], [0.243, 10.16, 8.978], [9.045, 8.624, 10.25], [3.492, 3.528, 10.438], [1.245, 0.598, 11.984], [9.349, 5.873, 6.408], [5.806, 9.798, 10.125], [9.747, 5.429, 14.575], [1.149, 8.073, 10.202], [8.902, 1.745, 8.476], [5.463, 1.736, 10.923], [9.834, 4.478, 7.122], [4.934, 5.518, 10.554], [8.265, 10.148, 13.115], [10.415, 2.287, 10.433], [1.863, 9.152, 7.277], [10.144, 7.732, 8.058], [6.03, 9.548, 5.567], [9.42, 3.087, 6.317], [0.948, 4.583, 7.271], [9.185, 1.55, 6.876], [3.348, 5.159, 8.454], [5.821, 6.868, 10.66], [7.209, 9.273, 7.902], [2.166, 7.961, 6.163], [6.679, 10.474, 12.63], [10.385, 8.612, 9.375], [7.274, 4.884, 16.151], [1.078, 0.036, 7.638], [4.611, 9.432, 7.746], [5.838, 8.989, 8.7], [5.655, 7.423, 9.089], [8.54, 0.0, 14.654], [8.467, 8.556, 12.738], [1.57, 4.176, 22.511], [5.603, 9.276, 16.893], [0.536, 0.661, 18.899], [4.009, 0.667, 22.561], [9.632, 0.572, 16.318], [2.952, 3.356, 15.397], [1.605, 2.429, 20.554], [2.301, 6.883, 15.88], [1.569, 0.676, 22.507], [6.822, 7.67, 22.512], [0.336, 3.976, 19.002], [5.447, 4.17, 21.038], [0.198, 4.172, 21.035], [8.115, 5.919, 22.135], [2.716, 4.268, 18.17], [6.763, 2.585, 18.381], [7.983, 7.296, 17.962], [1.728, 5.981, 18.414], [8.561, 9.652, 17.354], [4.012, 4.169, 22.562], [5.446, 0.668, 21.039], [9.26, 0.672, 22.563], [3.1, 0.926, 18.383], [1.607, 9.42, 20.553], [3.059, 2.172, 13.071], [9.262, 4.171, 22.561], [3.031, 9.656, 16.666], [0.38, 7.873, 18.844], [9.578, 2.424, 20.745], [0.702, 5.254, 13.825], [0.0, 5.831, 17.383], [8.113, 9.419, 22.137], [9.583, 9.424, 20.748], [4.33, 2.419, 20.748], [6.914, 9.146, 18.406], [7.994, 4.291, 18.582], [6.857, 5.921, 20.552], [9.581, 5.921, 20.742], [4.982, 6.065, 16.929], [1.108, 2.876, 14.796], [5.357, 2.461, 17.007], [9.555, 3.925, 17.452], [8.112, 2.421, 22.138], [4.332, 9.418, 20.745], [6.858, 9.415, 20.554], [6.821, 4.173, 22.508], [1.571, 7.67, 22.505], [4.597, 0.561, 17.009], [1.608, 5.918, 20.549], [9.711, 7.744, 17.078], [0.44, 9.43, 16.698], [4.332, 5.918, 20.745], [0.196, 0.674, 21.038], [6.028, 0.601, 18.764], [2.875, 7.657, 18.342], [5.537, 4.172, 18.948], [1.746, 9.542, 18.347], [1.807, 2.466, 18.5], [9.263, 7.669, 22.558], [8.476, 2.05, 17.257], [0.198, 7.67, 21.033], [5.45, 7.668, 21.038], [2.862, 5.918, 22.134], [2.862, 2.42, 22.136], [4.012, 7.668, 22.562], [6.537, 5.821, 18.184], [2.863, 9.417, 22.136], [6.855, 2.419, 20.555], [6.818, 0.669, 22.508], [4.015, 7.753, 16.554], [4.51, 8.136, 14.515], [4.258, 4.18, 17.106], [3.705, 5.849, 13.42], [6.598, 3.195, 11.878], [5.986, 3.592, 13.989], [2.116, 6.428, 14.128], [5.023, 9.903, 14.091], [9.266, 4.248, 12.13], [0.658, 0.955, 14.912], [1.707, 9.929, 15.336], [5.698, 7.613, 18.974], [1.261, 1.105, 9.909], [4.392, 2.648, 14.488], [0.578, 2.435, 16.884]]}, "structure_after_r2SCAN": {"cell_angstrom": [10.5, 10.5, 28.0], "elements": "O O O Si O Si Si Si O O O O O O Si O Si Si O O O O O O Si O Si O O Si Si Si O Si O O O Si Si O O O O O O O O Si O O O Si O Si O O O O O O Si O Si O Si O Si O Si O Si O O O O O O O Hf O O O O O O Hf Hf Hf O Hf O Hf O O Hf O O O O O O O O O O Hf O O Hf O O O O Hf O Hf Hf O O O O Hf O Hf O O Hf O O O Hf Hf O O Hf Hf Hf Hf O Hf Hf O O Hf O Li O Li O Ga Li Li O Li O Li Ga O", "tags": "10100011111111100111100011000101010111110011101110101110000000100111000011211211212212221111122212121121122211221111222221211221111121222221222111111111111111", "positions_angstrom": [[5.227, 7.479, 11.924], [4.009, 0.845, 6.033], [8.924, 0.453, 11.876], [4.506, 9.771, 6.148], [3.148, 3.468, 6.5], [2.521, 4.906, 7.097], [3.427, 5.067, 10.082], [8.997, 2.949, 9.571], [4.514, 0.655, 14.695], [10.036, 6.587, 11.551], [-0.167, 2.495, 12.92], [8.508, 4.768, 13.444], [2.17, 5.81, 10.772], [10.21, 3.94, 15.111], [5.416, 0.077, 11.457], [4.399, 2.02, 8.393], [7.486, 9.611, 6.339], [4.081, 2.125, 9.976], [3.938, 10.196, 12.108], [2.931, 1.035, 10.308], [6.351, 6.031, 13.821], [7.993, 0.663, 6.198], [10.472, 0.589, 6.583], [8.596, 8.468, 5.925], [4.93, 6.67, 13.373], [7.444, 6.595, 10.896], [9.773, 7.464, 6.481], [3.448, 8.718, 5.437], [9.188, 4.302, 8.61], [2.624, 0.722, 11.923], [3.411, 1.947, 7.096], [8.692, 7.516, 11.396], [0.634, 7.739, 5.592], [10.247, 1.368, 11.819], [2.069, 1.305, 7.754], [1.768, 7.546, 12.836], [9.679, 6.709, 14.817], [7.079, 4.681, 14.337], [1.184, 6.954, 11.466], [7.969, 3.25, 10.717], [2.666, 6.396, 6.389], [0.243, 10.16, 8.978], [9.021, 8.581, 10.204], [3.388, 3.488, 10.415], [1.037, 0.331, 11.689], [9.349, 5.873, 6.408], [5.785, 9.801, 10.098], [9.934, 5.255, 14.188], [1.146, 8.083, 10.258], [8.902, 1.745, 8.476], [5.321, 1.68, 10.969], [9.834, 4.478, 7.122], [4.975, 5.409, 10.464], [8.126, 10.054, 12.992], [10.326, 2.302, 10.4], [1.863, 9.152, 7.277], [10.144, 7.732, 8.058], [6.03, 9.548, 5.567], [9.42, 3.087, 6.317], [0.948, 4.583, 7.271], [9.185, 1.55, 6.876], [3.348, 5.159, 8.454], [5.852, 6.763, 10.599], [7.209, 9.273, 7.902], [2.166, 7.961, 6.163], [6.51, 10.357, 12.621], [10.4, 8.606, 9.395], [7.546, 4.651, 15.896], [1.078, 0.036, 7.638], [4.611, 9.432, 7.746], [5.838, 8.989, 8.7], [5.655, 7.423, 9.089], [8.542, -0.063, 14.475], [8.324, 8.461, 12.658], [1.419, 3.888, 22.052], [5.619, 9.028, 16.469], [0.363, 0.348, 18.352], [3.858, 0.379, 22.102], [9.77, 0.348, 16.124], [3.05, 3.096, 15.245], [1.454, 2.141, 20.096], [2.351, 6.349, 15.865], [1.418, 0.388, 22.049], [6.671, 7.382, 22.053], [0.21, 3.674, 18.545], [5.296, 3.882, 20.579], [0.048, 3.884, 20.577], [7.964, 5.631, 21.677], [2.643, 4.014, 17.89], [6.736, 2.301, 17.984], [7.88, 7.071, 17.601], [1.622, 5.733, 17.907], [8.563, 9.422, 17.07], [3.861, 3.881, 22.103], [5.295, 0.38, 20.58], [9.109, 0.384, 22.105], [2.98, 0.66, 17.958], [1.456, 9.132, 20.095], [2.669, 1.943, 12.909], [9.112, 3.883, 22.102], [3.04, 9.261, 16.337], [0.296, 7.609, 18.417], [9.427, 2.135, 20.287], [0.833, 5.109, 13.346], [-0.204, 5.609, 17.076], [7.962, 9.13, 21.678], [9.432, 9.136, 20.289], [4.179, 2.13, 20.289], [6.89, 8.893, 17.994], [7.938, 3.977, 18.281], [6.706, 5.633, 20.093], [9.43, 5.633, 20.283], [5.084, 5.657, 16.485], [1.263, 2.503, 14.46], [5.372, 2.202, 16.503], [9.443, 3.68, 16.98], [7.961, 2.132, 21.68], [4.181, 9.13, 20.287], [6.707, 9.127, 20.096], [6.67, 3.885, 22.049], [1.42, 7.381, 22.046], [4.499, 0.229, 16.64], [1.457, 5.629, 20.09], [9.621, 7.508, 16.69], [0.434, 9.063, 16.281], [4.181, 5.63, 20.286], [0.045, 0.386, 20.579], [5.899, 0.346, 18.333], [2.816, 7.393, 18.139], [5.45, 3.86, 18.492], [1.677, 9.238, 17.941], [1.722, 2.245, 18.074], [9.112, 7.381, 22.099], [8.417, 1.807, 16.885], [0.048, 7.382, 20.574], [5.299, 7.38, 20.58], [2.712, 5.63, 21.675], [2.711, 2.132, 21.678], [3.861, 7.38, 22.103], [6.561, 5.506, 17.838], [2.712, 9.129, 21.677], [6.704, 2.131, 20.096], [6.668, 0.381, 22.049], [4.145, 7.413, 16.542], [4.429, 7.772, 14.434], [4.182, 3.974, 16.889], [3.8, 5.535, 13.238], [6.535, 3.053, 11.858], [6.161, 3.386, 13.849], [2.252, 6.131, 14.029], [4.803, 9.537, 13.875], [9.268, 3.883, 12.012], [0.8, 0.592, 14.673], [1.682, 9.414, 14.876], [5.51, 7.352, 18.436], [1.201, 1.27, 9.761], [4.707, 2.492, 14.7], [0.488, 2.173, 16.486]]}, "run_times": ["melt and quench of 2 cells with the learned potential PET-MAD, 64 runs (158 atoms): 2,067 to 6,569 s each on 4 vCPUs (AMD EPYC, Intel Xeon).", "r²SCAN relaxation, 126 runs (158 atoms): 96 to 869 s each on 16 vCPUs (AMD EPYC, Intel Xeon).", "HSE06 single point, 4 runs (158 atoms): 362 to 880 s each on 16 vCPUs (AMD EPYC, Intel Xeon)."]}